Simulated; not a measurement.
{"formula": "SrCaMgGa", "space_group": "F-43m", "property": "relaxed structure and formation energy", "method": {"name": "r²SCAN", "program": "dft", "known_error": "On alloys and other crystals with few anions or none in our tests, it missed measured formation enthalpies by 0.05 eV per atom and volumes by 1.5% on average. Its competing phases and elements may have used any of our builds. Put on one zero, their energies agreed within 0.13 meV per atom in nine of ten, but about one magnetic run in fifty ended in another state."}, "notes": ["A learned potential took the relaxation's first steps, and DFT finished it. No distortion of lower symmetry was looked for, except any that an order of spins or orbitals brings, so the crystal may be unstable against one.", "The hull is built from a list of measured and predicted phases of these elements, in the same method. Most of those were relaxed by a learned potential and then loosely by DFT, which in a few left the potential's cell as it was.", "The states at the Fermi level are averaged over about 0.1 eV.", "The formation energy is relative to fcc Sr (ferromagnetic in r²SCAN, unlike the real metal; the moments lower that metal by about 8 meV per Sr atom), fcc Ca, hcp Mg and α-Ga.", "Our list of phases has no other structure of this formula, so none was compared."], "structure": {"cell": {"a": 7.788}, "sites": [["Sr", "4a", 0, 0, 0], ["Ca", "4b", 0.5, 0.5, 0.5], ["Mg", "4c", 0.25, 0.25, 0.25], ["Ga", "4d", 0.75, 0.75, 0.75]], "relaxed_in": "r²SCAN", "before_relaxation": {"source": "a calculated one from the Alexandria database", "space_group": "F-43m", "cell": {"a": 7.808}, "sites": [["Sr", "4a", 0, 0, 0], ["Ca", "4b", 0.5, 0.5, 0.5], ["Mg", "4c", 0.25, 0.25, 0.25], ["Ga", "4d", 0.75, 0.75, 0.75]]}}, "values": {"formation_energy_eV_per_atom": -0.234, "energy_above_hull_meV_per_atom": 88, "cohesive_energy_eV_per_atom": 2.34, "band_gap_eV": 0.0, "states_at_fermi_level_per_eV_per_atom": 0.57, "unenhanced_sommerfeld_coefficient_mJ_per_K2_per_mol_of_atoms": 1.35, "density_g_per_cm3": 3.12, "volume_Å3_per_atom": 29.52, "magnetic_order": "none", "dimensions_of_bonding": 3, "is_polar": false, "nearest_neighbours_Å": {"Ca–Mg": 3.37, "Sr–Ga": 3.37}, "neighbours": {"Sr": "4 Ga at 3.37 Å, 4 Mg at 3.37 Å and 6 Ca at 3.89 Å", "Ca": "4 Mg at 3.37 Å, 4 Ga at 3.37 Å and 6 Sr at 3.89 Å", "Mg": "4 Ca at 3.37 Å and 4 Sr at 3.37 Å", "Ga": "4 Sr at 3.37 Å and 4 Ca at 3.37 Å"}, "shortest_distances_of_other_pairs_Å": {"Mg–Ga": 3.89}, "lowest_mixture_of_other_formulas": [{"formula": "SrMg2", "space_group": "P6_3/mmc", "share_of_atoms": 0.375, "formation_energy_eV_per_atom": -0.111, "structure_is_from": "the Materials Project"}, {"formula": "Sr8Ga7", "space_group": "P2_13", "share_of_atoms": 0.234, "formation_energy_eV_per_atom": -0.481, "structure_is_from": "the Materials Project"}, {"formula": "Ca28Ga11", "space_group": "Imm2", "share_of_atoms": 0.226, "formation_energy_eV_per_atom": -0.362, "structure_is_from": "the Materials Project"}, {"formula": "Ca8Ga7", "space_group": "P2_13", "share_of_atoms": 0.165, "formation_energy_eV_per_atom": -0.519, "structure_is_by_analogy": true}], "energy_above_that_mixture_meV_per_atom": 88}, "notes_on_the_results": {"notes": ["No lower state came from starting with parallel or opposed spins."]}, "run_times": {"relaxation_and_ground_state": ["The learned potential PET-MAD, first guess at the structure, which DFT may not use (4 atoms): 13 s on 4 vCPUs (AMD EPYC).", "r²SCAN single point, 8 runs: from 3 s (4 atoms, 432 k-points, light settings) to 19 s (8 atoms, 216 k-points, spin-polarised, light settings) on 4 vCPUs (AMD EPYC), summing to 69 s.", "r²SCAN relaxation, 2 runs (4 atoms, 4 steps): 6 s (7×7×7 k-mesh) and 18 s (12×12×12 k-mesh) on 4 vCPUs (AMD EPYC).", "r²SCAN single point with band energies (4 atoms, 7×7×7 k-mesh, bands at 72 k-points): 9 s on 4 vCPUs (AMD EPYC).", "Together these used 7.7 vCPU-minutes."]}}